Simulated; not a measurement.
{"material": "amorphous B₆₁Si₂₃Y₁₆ oxide", "family": "silicate glasses and oxynitrides", "design": {"base": "B", "second": "Y", "second_percent": 16, "third": "Si", "third_percent": 23, "fourth": null, "fourth_percent": 0, "nitrogen": 0}, "nominal_atomic_percent": {"B": 23.33, "O": 61.76, "Si": 8.8, "Y": 6.12}, "method": "The learned potential PET-MAD-S 1.6 cooled 6 melts of about 102 atoms (starting temperature 3600 to 4400 K) at 99 to 120 K/ps, with its pressure corrected to DFT's, to 45% of their starting temperature, and then to 300 K in a few ps. r²SCAN+rVV10 then relaxed each glass's atoms and volume at 0 K. Springs kept the hot anions from pairing. So fast a quench leaves more disorder than a real glass has, and the composition may really crystallise or unmix. VASP then calculated the cells in r²SCAN+rVV10 at one k-point, without spin. A learned potential proposes how the ions follow a strain or a field, and directions in which it slides are pinned. That can leave one cell's modulus a fifth too high. The moduli are Voigt's averages, an upper bound. Neighbours are counted within 1.32 times the cation's usual distance to its three nearest anions, and their means are over the cations. The mean bond length averages each kind of bond's median. The formation energy is from the elements' crystals and molecules, with no correction. The electrons' responses are plain r²SCAN's. The spectrum is of independent electrons on a finer mesh, with the empty bands raised by HSE06's shift. Tauc's line is fitted where α is 30,000 to 200,000 per cm, and no gap is given where it ends well below the cells' lowest transitions. The index is at 633 nm, from ε∞ in a finite field, with that spectrum's dispersion.", "check_against_measurements": {"summary": "Against measurements on dense films and bulk glasses of oxides and oxynitrides, this method's mean error, and its root-mean-square error in a change, were: density 1% low and 5% (45 cases); Young's modulus 18% low and 21% (29 cases); index 1% high and 3% (34 cases); dielectric constant κ 3% low and 37% (76 cases); Tauc gap 13% low and 23% (31 cases, and 1 with no value). Over amorphous materials of all sorts, they were 1% high and 2% for 50 bond lengths, and 1% high and 13% for 53 coordination numbers. No formation energy or thermal conductivity was compared.", "properties": {"density": {"bar": "met", "least_change_taken_as_resolved": "12%"}, "Young's modulus": {"bar": "missed, with an error in a change of 21% (23% among films), against a bar of 11% and 64% for predicting no change", "least_change_taken_as_resolved": "26%"}, "refractive index": {"bar": "missed, with an error in a change of 4.1% among films, against a bar of 3.5% and 19% for predicting no change", "least_change_taken_as_resolved": "7%"}, "dielectric constant κ": {"bar": "missed, with an error in a change of 37% (45% among films), against a bar of 15% and 90% for predicting no change", "least_change_taken_as_resolved": "57%"}, "Tauc gap": {"bar": "missed, with an error in a change of 23%, against a bar of 9% and 39% for predicting no change", "least_change_taken_as_resolved": "26%"}, "mean bond length": {"bar": "missed, with an error in a change of 2.7% among films, against a bar of 2% and 22% for predicting no change", "least_change_taken_as_resolved": "4%"}, "mean coordination number": {"bar": "missed, with an error in a change of 13% (15% among films), against a bar of 10% and 69% for predicting no change", "least_change_taken_as_resolved": "17%"}}}, "density_g_per_cm3": {"mean": 2.721, "standard_error": 0.072, "cells": 6}, "youngs_modulus_gpa": {"mean": 62.034, "standard_error": 6.713, "cells": 6}, "refractive_index": {"mean": 1.6, "standard_error": 0.01, "cells": 4}, "static_dielectric_constant": {"mean": 6.009, "standard_error": 0.166, "cells": 4}, "tauc_gap_ev": {"mean": 6.955, "standard_error": 0.048, "cells": 4}, "mean_coordination": {"mean": 3.915, "standard_error": 0.051, "cells": 6}, "mean_bond_length_angstrom": {"mean": 1.702, "standard_error": 0.009, "cells": 6}, "formation_energy_ev_per_atom": {"mean": -2.857, "standard_error": 0.01, "cells": 6}, "neighbours": {"B": {"O": {"number": 3.119, "median_distance_angstrom": 1.377}}, "O": {"B": {"number": 1.18, "median_distance_angstrom": 1.377}, "Si": {"number": 0.571, "median_distance_angstrom": 1.621}, "Y": {"number": 0.672, "median_distance_angstrom": 2.342}}, "Si": {"O": {"number": 4.0, "median_distance_angstrom": 1.621}}, "Y": {"O": {"number": 6.865, "median_distance_angstrom": 2.342}}}, "spectrum": {"note": "Near and below the gap it includes the defect states that so fast a quench leaves.", "photon_energy_ev": [6.0, 6.5, 7.0, 7.5, 8.0, 8.5, 9.0, 9.5, 10.0], "epsilon_2": [0.0, 0.003, 0.039, 0.145, 0.472, 0.929, 1.405, 1.885, 2.344]}, "notes_on_the_results": {"remarks": ["HSE06's highest filled and lowest empty levels at Γ, which may be a defect's, lie 6.61, 6.39, 6.37, 6.25 eV apart in the cells. It puts the six levels on each side of the gap 1.22 eV further apart, on average, than r²SCAN does.", "Tauc's line is fitted to the cells' mean r²SCAN spectrum of independent electrons, raised by that much, where α is 30,000 to 200,000 cm⁻¹. α first reaches 10,000 cm⁻¹ at 7.10 eV and 100,000 cm⁻¹ at 8.05 eV.", "The cells' own indices are 1.598, 1.584, 1.627, 1.591, and those cells' mean density is 2.782 g/cm³."]}, "run_times": ["melt and quench on the learned potential PET-MAD-S 1.6 (with VASP's single points, to correct its pressure), 6 runs (102 atoms): 3,159 to 7,016 s each on 4 vCPUs (AMD EPYC, Intel Xeon).", "r²SCAN+rVV10 relaxation in VASP, 6 runs (102 atoms): 254 to 556 s each on 16 vCPUs (AMD EPYC, Intel Xeon).", "r²SCAN response to a field in VASP, 4 runs (102 atoms): 812 to 1,763 s each on 16 vCPUs (AMD EPYC, Intel Xeon).", "r²SCAN+rVV10 force constants in VASP, 4 runs (102 atoms): 407 to 1,112 s each on 16 vCPUs (AMD EPYC, Intel Xeon).", "r²SCAN+rVV10 elastic constants in VASP, 6 runs (102 atoms): 696 to 916 s each on 16 vCPUs (AMD EPYC, Intel Xeon).", "HSE06 levels in VASP, 4 runs (102 atoms): 114 to 207 s each on 16 vCPUs (AMD EPYC).", "r²SCAN optical spectrum in VASP, 4 runs (102 atoms): 366 to 490 s each on 16 vCPUs (AMD EPYC)."]}